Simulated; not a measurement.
{"formula": "Cd4ZnO5", "space_group": "R3m", "property": "quasiparticle band gap", "method": {"name": "G₀W₀ from HSE06 with the DFT code's correction for the incomplete basis and the self-energy's off-diagonal terms, without phonons or spin–orbit coupling, but for the values that name the coupling", "program": "The DFT code, with the basis correction and the off-diagonal terms from", "known_error": "In our tests on 8 compounds of Zn, G₀W₀ from HSE06 with the basis correction and the self-energy's diagonal alone missed 4 measured band gaps by 0.7 eV on average (by 21% in the median) and by 1.1 at worst, and was always too wide. It lay from 0.38 eV above to 1.57 eV above the 4 measured optical gaps, which excitons can lower, and differed from them by 25% in the median. Spin–orbit coupling was left out of those tests. This record also has the off-diagonal terms, which usually narrow the gaps of Zn's oxides. With them, we have no test against measurement on like compounds."}, "notes": ["For the gap with spin–orbit coupling, each band edge is moved as the coupling moves it in r²SCAN."], "structure": {"cell": {"a": 3.489, "c": 43.648}, "sites": [["Cd", "3a", 0, 0, 0], ["Cd", "3a", 0, 0, 0.1951], ["Cd", "3a", 0, 0, 0.4025], ["Cd", "3a", 0, 0, 0.5975], ["Zn", "3a", 0, 0, 0.7985], ["O", "3a", 0, 0, 0.0499], ["O", "3a", 0, 0, 0.245], ["O", "3a", 0, 0, 0.4529], ["O", "3a", 0, 0, 0.6475], ["O", "3a", 0, 0, 0.8428]], "relaxed_in": "r²SCAN", "starting_structure": "a calculated one from the Alexandria database"}, "values": {"band_gap_eV": 1.77, "gap_type": "direct", "valence_top_at": "Γ", "conduction_bottom_at": "Γ", "least_direct_gap_eV": 1.77, "numerical_error_eV": 0.29, "quasiparticle_weight_at_valence_top": 0.74, "quasiparticle_weight_at_conduction_bottom": 0.81, "gap_between_the_same_states_in_HSE06_eV": 1.08, "gap_between_the_same_states_with_bare_exchange_eV": 8.2, "band_gap_with_spin_orbit_eV": 1.75, "least_direct_gap_with_spin_orbit_eV": 1.75}, "measured": ["Measured on Cd0.8Zn0.2O (alloy, Fm-3m): optical gap 2.52 eV (film, Optical gap)."], "ground_state": {"method": "r²SCAN", "program": "dft", "energy_above_hull_meV_per_atom": 110, "band_gap_eV": 0.13, "magnetic_order": "none"}, "notes_on_the_results": {"notes": ["On 100 k-points, with the screening and the empty bands cut off at 100 eV, G₀W₀'s gap is an unconverged 1.02 eV between the two states that form the edges with the basis correction, but before the bands mix. Extrapolating the mesh, from 49 and 100 points, changes that by +0.05 eV. The DFT code's own correction for the incomplete basis, taken from two further runs on that finer mesh, one without it and one with it and with the program's own choice of bands and screening cutoff, changes it by +0.71 eV. The self-energy's off-diagonal terms, which let the bands mix, are from one more run on that mesh, and change the gap by −0.01 eV. The numerical error is about ±0.29 eV, mostly from the basis. The basis's share of that error isn't measured for this crystal, but is taken as 40% of the correction, and at least 0.25 eV. That of the mixing isn't estimated, and is left out.", "Where HSE06 mixes Zn's filled 3d levels into the valence top, the off-diagonal terms can undo part of that and raise the top, though no second code has checked by how much.", "The weights Z, the gaps between the same states and any remark on the bands' order are for the states before they mix.", "The compact d levels of Cd and Zn converge very slowly with the basis in GW, so where they form a band edge, the gap rests on the DFT code's correction for that basis, and may be off by a few tenths of an eV. Its accuracy isn't established for Cd and Zn, where the error may be larger.", "Spin–orbit coupling changes r²SCAN's gap by under 0.02 eV.", "With the coupling, r²SCAN's least direct gap is 0.12 eV. Its bands are taken not to be inverted, since the states on the gap's two sides don't exchange their weights on the elements.", "The quasiparticle equation is linearised, but for the off-diagonal terms' effect, which is the difference between its roots with and without them. The weights Z are from the runs without the basis correction.", "The DFT code gives the quasiparticle levels and their correction for the basis, and our own scripts extrapolate them in k-points and interpolate them onto a denser mesh of k-points."]}, "run_times": {"this_property": ["G₀W₀@HSE06 quasiparticle energies with their ground state, 2 runs (10 atoms, 409 bands, 100 eV screening cutoff): 28 s (49 k-points) and 68 s (100 k-points) on 16 vCPUs (AMD EPYC).", "r²SCAN single point with band energies, 3 runs (10 atoms): from 10 s (196 k-points, bands at 1 k-point) to 20 s (196 k-points, bands at 17 k-points) on 4 vCPUs (Intel Xeon), summing to 46 s.", "G₀W₀@HSE06 quasiparticle energies without the basis correction, with their ground state (10 atoms, 100 k-points, 409 bands, 100 eV screening cutoff): 7.2 min on 4 vCPUs (Intel Xeon).", "G₀W₀@HSE06 quasiparticle energies with the basis correction, with their ground state (10 atoms, 100 k-points, 280 bands, 100 eV screening cutoff): 7.3 min on 4 vCPUs (Intel Xeon).", "G₀W₀@HSE06 quasiparticle energies with the basis correction and off-diagonal terms, with their ground state (10 atoms, 100 k-points, 280 bands, 100 eV screening cutoff): 6.4 min on 4 vCPUs (Intel Xeon).", "r²SCAN+SOC single point with band energies, 2 runs (10 atoms, 121 k-points): 10 s (bands at 7 k-points) and 24 s (with a search for the band edges over many further k-points) on 16 vCPUs.", "Together these used 2.0 vCPU-hours."]}}